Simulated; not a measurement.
{"formula": "CuInS2", "space_group": "R3m", "property": "orbital make-up of the electronic states", "method": {"name": "r²SCAN, with Löwdin's projections of the states", "program": "our DFT code", "known_error": "In our tests on 61 crystals, our DFT code and VASP agreed within 0.05 eV on a centre and 1 point on a share nine times in ten, but another choice of orbitals often changes a share by 10 to 60% of itself, and typically moves a centre by 0.1 eV, or by 0.3 for an early metal's d and 0.7 for a metal's p."}, "notes": ["Our DFT code projects the states on free atoms' orbitals, made orthogonal by Löwdin's method, and our own script averages over energy, so counts and shares are approximate.", "A shell's centre is the mean energy of the middle 80% of its filled states, over all its element's atoms, and its marks are the means around their 10% and 90% points. Its count includes its share of the bonds, so a formally empty shell has one too.", "Energies are from the Fermi level, and states are counted down to −12 eV, or −17 for In 5s, In 5p and S 3p. A shell may have gaps between its marks, so its centre is a mean and needn't be a level. Weight in a distant band can pull a mark far out, and the centre too.", "Densities of states are of both spins, and are converged to about 5%, except beside narrow peaks and in dips. Those at the Fermi level are averaged over about 0.1 eV, so beside a steep edge they take in its tail.", "The rest of the states lies in shells that aren't named, such as most elements' outer s, or in no orbital, as between the atoms. Most metals' empty p shells aren't projected on, so their neighbours' counts and shares take in part of that weight.", "These states are calculated without spin–orbit coupling, which would split In 5p.", "The remaining notes are on the crystal's structure and ground state.", "r²SCAN puts Cu's and Ag's filled d levels too high, so such a compound's gap is typically 0.6 to 1.1 eV too narrow, and can close."], "structure": {"cell": {"a": 3.919, "c": 19.175}, "sites": [["Cu", "3a", 0, 0, 0], ["In", "3a", 0, 0, 0.4809], ["S", "3a", 0, 0, 0.3557], ["S", "3a", 0, 0, 0.8745]], "relaxed_in": "r²SCAN", "starting_structure": "a calculated one from the Alexandria database"}, "values": {"filled_shells": {"Cu 3d": {"electrons_per_atom": 9.7, "centre_eV": -2.21, "lower_mark_eV": -4.3, "upper_mark_eV": -1.2}, "In 5s": {"electrons_per_atom": 1.0, "centre_eV": -7.86, "lower_mark_eV": -14.7, "upper_mark_eV": -3.6}, "In 5p": {"electrons_per_atom": 1.5, "centre_eV": null, "lower_mark_eV": null, "upper_mark_eV": -2.9}, "S 3p": {"electrons_per_atom": 4.7, "centre_eV": -4.73, "lower_mark_eV": -7.0, "upper_mark_eV": -2.1}}, "states_at_the_fermi_level_per_eV_per_atom": 0.089, "mean_states_per_eV_per_atom_in_ranges_from_the_fermi_level": {"−1.5 to 0 eV": 0.47, "−0.3 to 0 eV": 0.15, "0 to 0.3 eV": 0.043, "0 to 1.5 eV": 0.25}, "shares_at_the_fermi_level_percent": {"S 3p": 43, "Cu 3d": 43, "In 5s": 7, "In 5p": 3, "the rest": 5}, "states_at_the_fermi_level_per_eV_per_atom_of_its_element": {"Cu 3d": 0.15, "In 5s": 0.025, "In 5p": 0.009, "S 3p": 0.076}}, "ground_state": {"method": "r²SCAN", "program": "our DFT code", "energy_above_hull_meV_per_atom": 73, "magnetic_order": "none"}, "notes_on_the_results": {"notes": ["Part of In 5p lies far down, among the s bands, which pull its lower mark down to −14.8 eV, and can pull its centre too, which comes out at −7.43 eV, so neither is given as a value.", "Within 1.5 eV of the Fermi level the density of states, per eV and atom and averaged over about 0.1 eV, is highest (1.32) at the lower end of that range. Within 1.5 eV of the Fermi level it is lowest (0.040) at +0.15 eV.", "The remaining notes are on the crystal's structure and ground state.", "The crystal lies 73 meV per atom above another structure of this formula, a measured one (COD 9009929) in space group I-42d."]}, "run_times": {"this_property": ["Our DFT code, r²SCAN single point with density of states (4 atoms, 11×11×11 k-mesh, 20×20×20 k-mesh for the density of states): 19 s on 16 vCPUs (AMD EPYC)."]}}